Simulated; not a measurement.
{"formula": "SrCrF4", "space_group": "I4/mcm", "property": "relaxed structure and formation energy", "method": {"name": "r²SCAN+U (U = 1 eV on Cr)", "program": "dft", "known_error": "On oxides and halides with a U in our tests, it missed measured formation enthalpies by 0.03 eV per atom and volumes by 1% on average. Its competing phases and elements may have used any of our builds. Put on one zero, their energies agreed within 0.13 meV per atom in nine of ten, but about one magnetic run in fifty ended in another state."}, "notes": ["A learned potential took the relaxation's first steps, and DFT finished it. No distortion of lower symmetry was looked for, except any that an order of spins or orbitals brings, so the crystal may be unstable against one.", "The hull is built from a list of measured and predicted phases of these elements, in the same method. Most of those were relaxed by a learned potential and then loosely by DFT, which in a few left the potential's cell as it was.", "The energies of the metals with a U, and of O₂, F₂ and Cl₂, each have a shift that is fitted to measured formation enthalpies.", "In our tests on fluorides of Cr and Co, the method favoured the metal's higher valence by about 0.2 eV per metal atom, which bears on the energy above the hull.", "The formation energy is relative to fcc Sr (ferromagnetic in r²SCAN, unlike the real metal; the moments lower that metal by about 8 meV per Sr atom), Cr's fitted energy and F₂'s fitted energy.", "In our tests on five chlorides and bromides, the gap in r²SCAN with a U was up to 1.5 eV too narrow. We have tested no fluoride, whose gap may be several eV too narrow.", "r²SCAN+U can choose the wrong magnetic order, or give one to a crystal that really has none."], "caution": "Some of these results are doubtful; see the notes after them.", "structure": {"cell": {"a": 5.688, "c": 10.876}, "sites": [["Sr", "4a", 0, 0, 0.25], ["Cr", "4d", 0, 0.5, 0], ["F", "16l", 0.176, 0.676, 0.126]], "relaxed_in": "r²SCAN+U (U = 1 eV on Cr)", "before_relaxation": {"source": "a measured one from the Crystallography Open Database", "space_group": "I4/mcm", "cell": {"a": 5.673, "c": 10.92}, "sites": [["Sr", "4a", 0, 0, 0.25], ["Cr", "4d", 0, 0.5, 0], ["F", "16l", 0.1803, 0.6803, 0.124]]}}, "values": {"formation_energy_eV_per_atom": -3.498, "energy_above_hull_meV_per_atom": 0, "band_gap_eV": 3.21, "gap_is_direct": false, "least_direct_gap_eV": 3.26, "density_g_per_cm3": 4.07, "volume_Å3_per_atom": 14.66, "magnetic_order": "ferromagnetic", "kind_of_order_is_decided_in_this_method": false, "net_moment_μB_per_formula_unit": 4.0, "dimensions_of_bonding": 3, "is_polar": false, "nearest_neighbours_Å": {"Cr–F": 1.97, "Sr–F": 2.49}, "neighbours": {"Sr": "8 F at 2.49 Å", "Cr": "4 F at 1.97 Å [CrF₄ square]", "F": "1 Cr at 1.97 Å and 2 Sr at 2.49 Å"}, "shortest_distances_of_other_pairs_Å": {"Sr–Cr": 3.93}, "lowest_mixture_of_other_formulas": [{"formula": "SrCrF5", "space_group": "P2_12_12_1", "share_of_atoms": 0.778, "formation_energy_eV_per_atom": -3.578, "structure_is_by_analogy": true}, {"formula": "SrF2", "space_group": "Fm-3m", "share_of_atoms": 0.167, "formation_energy_eV_per_atom": -4.254, "structure_is_from": "the Materials Project"}, {"formula": "Cr", "share_of_atoms": 0.056}], "energy_above_that_mixture_meV_per_atom": -6}, "measured": ["Measured at an unlisted temperature: a = 5.673 Å and c = 10.920 Å (Angewandte Chemie (German Edition) 83, 440, 1971; COD 1534091). The relaxed volume is 0.1% larger. In the measured cell, the relaxed fractional coordinates put every atom within 0.05 Å of its measured place.", "Measured on SrCrF4 (I-4c2): density 4.11 g/cm³ (direct density measurement).", "Measured on SrCrF4 (I-4c2): density 4.07 g/cm³ (X-ray density, X-ray diffraction).", "Measured: volume 14.64 Å³/atom (diffraction)."], "notes_on_the_results": {"notes": ["Through its 8 F, Sr shares edges with 4 Sr, and corners with 8 Cr. Through its 4 F, Cr shares corners with 8 Sr.", "Learned potentials relaxed some other structures of this formula and put them higher, and DFT didn't calculate them, so one may still be lower. Of those with another symmetry than this one, the nearest is in space group Ibam, and is estimated to lie about 160 meV per atom higher.", "The relaxed crystal is itself among the listed phases, one from the Materials Project, and the Materials Project or the COD lists a sample in its space group.", "The lowest calculated mixture of competing phases rests on the fitted energy of Cr, with which that metal's compounds are usually off by 0.1 eV for each of its atoms, and seldom by over 0.3. Alloys and other metal-rich compounds of Cr are left out in r²SCAN+U, and one of them might lower the mixture.", "The magnetic order is undecided, since the lowest states are too close to rank with confidence.", "The gap depends on the order: in r²SCAN+U and on the same k-points, another state, with opposed spins and no net moment, has a gap that is 0.18 eV wider.", "Occupations of the d shells' natural orbitals, out of 1 for each spin, with U = 1 eV on Cr: Cr, majority 0.99 × 2, 0.98, 0.93, 0.19 and minority 0.14, 0.06, 0.04 × 3.", "The electrons with a U may settle in several states, and this is the lowest that a search found in this cell.", "The band gap runs from the top of the valence bands at the zone-boundary point k = (0.5, 0.5, 0) in the majority spin to the bottom of the conduction bands at Γ in the other. The least direct gap within one spin lies at the zone-boundary point k = (0.5, 0.5, 0). Here k is in the reciprocal axes of the conventional cell."]}, "run_times": {"relaxation_and_ground_state": ["r²SCAN+U single point, 13 runs (spin-polarised): from 7 s (12 atoms, 32 k-points, light settings) to 18 s (12 atoms, 245 k-points) on 4 vCPUs (AMD EPYC), summing to 2.5 min.", "r²SCAN+U single point, 5 runs (spin-polarised): from 11 s (24 atoms, 128 k-points) to 35 s (48 atoms, 64 k-points) on 16 vCPUs, summing to 1.8 min.", "r²SCAN+U search for the lowest filling of the orbitals, 2 runs (12 atoms, 16 k-points, spin-polarised, light settings): 5 to 22 s each on 4 vCPUs (AMD EPYC).", "r²SCAN+U relaxation (12 atoms, 75 k-points, spin-polarised, 6 steps): 18 s on 4 vCPUs (AMD EPYC).", "r²SCAN+U single point with band energies (12 atoms, 256 k-points, bands at 38 k-points, spin-polarised): 10 s on 16 vCPUs (AMD EPYC).", "r²SCAN+U single point with band energies (12 atoms, 256 k-points, bands at 12 k-points, spin-polarised): 18 s on 4 vCPUs (AMD EPYC).", "Together these used 46 vCPU-minutes."]}}